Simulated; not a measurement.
{"formula": "BaBiBS4", "space_group": "C2/m", "property": "Seebeck coefficient against doping and temperature", "of": {"carriers": "holes"}, "method": {"name": "Boltzmann equation at a constant relaxation time, on r²SCAN's bands with spin–orbit coupling", "program": "The DFT code and BoltzTraP2 26.3.1"}, "notes": ["BoltzTraP2 interpolated the bands from 368 k-points that symmetry leaves distinct, and misses further points near the edges by about 1 meV.", "Each mass is that of one parabolic band with as many holes and the same conductivity or Seebeck coefficient.", "The values without an axis are for grains of all orientations side by side. In so low a symmetry the axes are the conductivity's principal ones, which are found anew at each doping and temperature.", "While one sign of carrier conducts, the coefficient depends on how the relaxation time changes with energy, and not on its length. The second set of values has scattering in proportion to the density of states, which in doped crystals missed measurements by more, nearly always falling short, and sometimes had the wrong sign.", "The highest power factor is sought among the dopings of 10¹⁷ to 10²¹ per cm³ that give the coefficient the carriers' own sign, and leave the Fermi level within 0.5 eV of the gap.", "Doping only moves the Fermi level in the static crystal's bands, which is crude at 10²¹ per cm³. Phonon drag and polarons are left out, and whether the crystal can be so doped or so heated isn't calculated.", "The remaining notes are on the crystal's structure and ground state.", "Without spin–orbit coupling, the gap in r²SCAN of a compound of Pb, Bi or Po can be far wider than the real one, as it is in PbTe and Bi₂Te₃.", "With spin–orbit coupling a gap in r²SCAN is usually too narrow, so it needn't be nearer the real one than the gap without."], "caution": "Some of these results are doubtful; see the notes after them.", "values": {"net_doping_per_cm3": [1e+18, 1e+19, 1e+20, 1e+21], "seebeck_coefficient_microvolt_per_K": {"300 K": [536, 339, 160, 44], "600 K": [639, 441, 249, 91], "900 K": [701, 503, 307, 130]}, "seebeck_coefficient_with_scattering_by_density_of_states_microvolt_per_K": {"300 K": [467, 272, 96, -17], "600 K": [564, 366, 174, 14], "900 K": [627, 428, 232, 53]}, "seebeck_coefficient_by_axis_microvolt_per_K": {"best conducting": {"300 K": [535, 339, 159, 40], "600 K": [635, 438, 245, 82], "900 K": [692, 494, 298, 116]}, "second": {"300 K": [537, 340, 160, 42], "600 K": [640, 442, 250, 95], "900 K": [705, 507, 312, 138]}, "third": {"300 K": [535, 339, 162, 97], "600 K": [679, 482, 295, 158], "900 K": [763, 565, 370, 193]}}, "conductivity_over_relaxation_time_1e18_per_ohm_m_s": {"300 K": [0.027, 0.27, 2.4, 13], "600 K": [0.018, 0.18, 1.6, 10], "900 K": [0.012, 0.12, 1.1, 8.1]}, "conductivity_over_relaxation_time_by_axis_1e18_per_ohm_m_s": {"best conducting": {"300 K": [0.05, 0.49, 4.4, 23], "600 K": [0.032, 0.32, 3.0, 18], "900 K": [0.021, 0.21, 2.0, 14]}, "second": {"300 K": [0.027, 0.27, 2.5, 13], "600 K": [0.018, 0.18, 1.7, 11], "900 K": [0.012, 0.12, 1.2, 8.6]}, "third": {"300 K": [0.0035, 0.034, 0.31, 2.0], "600 K": [0.0026, 0.026, 0.25, 2.1], "900 K": [0.0022, 0.022, 0.22, 2.0]}}, "fermi_level_below_the_valence_band_top_eV": {"300 K": [-0.1, -0.04, 0.04, 0.17], "600 K": [-0.27, -0.15, -0.02, 0.14], "900 K": [-0.47, -0.29, -0.11, 0.1]}, "conductivity_mass_in_electron_masses": {"300 K": [1.1, 1.1, 1.2, 2.2], "600 K": [1.6, 1.6, 1.7, 2.7], "900 K": [2.4, 2.4, 2.5, 3.5]}, "seebeck_mass_in_electron_masses": {"300 K": [1.4, 1.4, 1.4, 1.5], "600 K": [1.5, 1.5, 1.6, 1.6], "900 K": [1.7, 1.7, 1.7, 1.7]}, "highest_power_factor_over_relaxation_time_1e10_W_per_m_K2_s": {"300 K": 6.1, "600 K": 12, "900 K": 15}, "doping_at_that_power_factor_per_cm3": {"300 K": 1e+20, "600 K": 3e+20, "900 K": 5e+20}, "seebeck_coefficient_at_that_power_factor_microvolt_per_K": {"300 K": 149, "600 K": 171, "900 K": 182}, "gap_of_these_bands_eV": 2.02}, "structure": {"cell": {"a": 15.173, "b": 6.269, "c": 7.676, "beta": 101.29}, "sites": [["Ba", "4i", 0.1805, 0, 0.1905], ["Bi", "4i", 0.4515, 0, 0.2419], ["B", "4i", 0.1041, 0, 0.656], ["S", "4i", 0.0348, 0, 0.82], ["S", "4i", 0.3397, 0, 0.9546], ["S", "8j", 0.1395, 0.2477, 0.5708]], "relaxed_in": "r²SCAN", "starting_structure": "a measured one from the Crystallography Open Database"}, "ground_state": {"method": "r²SCAN", "program": "dft", "energy_above_hull_meV_per_atom": 0, "magnetic_order": "none"}, "notes_on_the_results": {"notes": ["The bands have a gap of 2.02 eV, against a gap of 2.34 eV without spin–orbit coupling.", "Within 0.3 eV of their top, the valence bands have maxima at the zone-boundary point k = (1, 0, 0) (one valley), at a point near k = (0.99, 0.24, 0) (2 valleys, 0.29 eV lower) and at a point near k = (0.08, 0, −0.25) (2 valleys, 0.29 eV lower). Here k is in the reciprocal axes of the conventional cell. Valleys with a barrier of under 15 meV between them count as one."], "on_the_method": {"known_error": "In our only tests with gaps over 1 eV in r²SCAN, on three oxides and TiCoSb, whose gaps reach 2.2 eV, it fell short of all 14 measured coefficients, typically by a third."}}, "run_times": {"this_property": ["r²SCAN+SOC single point with band energies, 3 runs (14 atoms, 30 k-points): from 25 s (bands at 32 k-points) to 2.6 min (bands at 229 k-points) on 16 vCPUs, summing to 4.2 min.", "BoltzTraP2, band interpolation and Boltzmann transport (14 atoms, 12 bands, 368 irreducible k-points): 6 s on 4 vCPUs (AMD EPYC).", "BoltzTraP2, band interpolation and search for valleys (14 atoms, 12 bands, 368 irreducible k-points): 3 s on 4 vCPUs (AMD EPYC).", "Together these used 68 vCPU-minutes."]}}